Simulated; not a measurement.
{"formula": "KBiS2", "space_group": "R-3m", "property": "point defect", "of": {"defect": "Ni on Bi's site"}, "method": {"name": "r²SCAN+rVV10 supercell at one k-point, searched from several starting structures in PBEsol, corrected for its size, and set against HSE06's band edges", "program": "VASP 6.6.1, with our DFT code for the band edges and the permittivity, and pydefect 0.10.1 for the correction", "known_error": "Twenty-nine levels of Ti to Cu, nearly all in tetrahedral semiconductors, were 0.2 eV from measured ones on average, but both in gaps of over 3.5 eV were 0.8 too high; formation energies were 0.5 eV off for Schottky and Frenkel pairs, nearly all in halides, and a like calculation of neutral oxygen vacancies was 0.8 eV off."}, "notes": ["Charges from +3 to −3 were calculated, in a supercell of 48 atoms whose images lie 11.3 Å apart. There, at one mean-value k-point, away from Γ, VASP relaxed 39 defect structures with PBEsol, and then, with r²SCAN+rVV10, the best at each charge that the defect held. A relaxation stops, often at its first step in the second functional, once it is predicted to gain under 4 meV more in the first or 8 meV in the second, and that gain is counted. One that runs out of steps may have up to 50 meV left. The size correction (after Kumagai and Oba) uses a static permittivity of 8 to 60 by axis.", "Where Ni has a partly filled d or f shell, its levels are less sure, since r²SCAN misplaces such a shell.", "Only the nearest neighbours are listed, so longer bonds may be left out.", "The remaining notes are on the crystal's structure and ground state.", "Without spin–orbit coupling, the gap in r²SCAN+rVV10 of a compound of Pb, Bi or Po can be far wider than the real one, as it is in PbTe and Bi₂Te₃.", "With spin–orbit coupling a gap in r²SCAN+rVV10 is usually too narrow, so it needn't be nearer the real one than the gap without."], "caution": "The crystal's structure or ground state is in some doubt; see the notes after the results.", "values": {"host_band_gap_eV": 2.14, "stable_charges": [3, 2, 0, -1], "further_charges_may_be_stable": true, "transition_levels": [{"charges": "+3/+2", "above_valence_band_eV": 0.31, "below_conduction_band_eV": 1.83}, {"charges": "+2/0", "above_valence_band_eV": 0.63, "below_conduction_band_eV": 1.51}, {"charges": "0/-1", "above_valence_band_eV": 0.63, "below_conduction_band_eV": 1.5}], "formation_energy_with_fermi_level_at_valence_band_top_eV": {"+3": 0.05, "+2": 0.36, "+1": 1.09, "0": 1.63, "-1": 2.26, "-2": 4.69, "-3": 6.96}, "formation_energy_with_fermi_level_in_mid_gap_eV": 1.19, "growth_for_these_energies": {"favours_the_defect": "most", "chemical_potentials_from_elements_at_0_K_eV": {"Ni": -0.89, "Bi": -1.26}, "in_equilibrium_with": ["solid K₂S₃ from the Materials Project", "solid NiS₂ from the Materials Project", "solid K₂Ni₃S₄ from the Materials Project"]}, "unpaired_electrons": {"+3": 0, "+2": 1, "0": 1, "-1": 2}, "capture_of_a_carrier": {"charge_before": 2, "captures": "electron", "zero_phonon_line_eV": 1.41, "relaxation_energy_eV": 1.03, "mean_phonon_energy_meV": 11, "huang_rhys_factor": 89.9, "classical_barrier_to_nonradiative_capture_eV": 0.03, "emission_peak_if_radiative_eV": null, "emission_width_at_300_K_eV": null}}, "structure": {"cell": {"a": 4.105, "c": 22.032}, "sites": [["K", "3a", 0, 0, 0], ["Bi", "3b", 0, 0, 0.5], ["S", "6c", 0, 0, 0.2382]], "relaxed_in": "r²SCAN+rVV10", "starting_structure": "a measured one from the Crystallography Open Database"}, "ground_state": {"method": "r²SCAN+rVV10", "program": "our DFT code", "energy_above_hull_meV_per_atom": 0, "magnetic_order": "none"}, "notes_on_the_results": {"notes": ["Aligned by the mean electrostatic potential, HSE06's valence-band top lies 0.27 eV below r²SCAN+rVV10's, and its conduction-band bottom 0.09 eV above r²SCAN+rVV10's, whose gap is 1.78 eV with the supercell's settings. These values leave out spin–orbit coupling, which narrows the ground state's gap by 0.55 eV. Unless it is said below, a deep level stays put while those edges move, so its depth changes by that edge's shift.", "The level (+2/0) takes more than one electron at once, but there the charge +1 lies 0.10 eV higher, so near that a negative U isn't shown.", "At a charge of −1, with two unpaired electrons and 81% of the atoms' spin on one Ni, it has 6 S at 2.55 to 2.58 Å, where Bi had 6 S at 2.85 Å. At a charge of 0, with one unpaired electron and 76% of the atoms' spin on one Ni, it has 6 S at 2.36 to 2.69 Å, where Bi had 6 S at 2.85 Å. At a charge of +2, with one unpaired electron and 74% of the atoms' spin on one Ni, it has 6 S at 2.23 to 2.79 Å, where Bi had 6 S at 2.85 Å, and lies 0.4 Å off the site, and 2 S atoms have moved 1.1 Å towards the defect's site, and two S have formed a bond of 2.04 Å. At a charge of +3, it has 6 S at 2.26 to 2.41 Å, where Bi had 6 S at 2.85 Å, and lies 0.3 Å off the site, and 2 S atoms have moved 1.0 Å towards the defect's site, and two S have formed a bond of 2.04 Å.", "At a charge of −3 it or the atoms near it can rearrange, but the best such structure that was found misses being stable by 0.42 eV where it comes nearest: it has 3 S at 2.19 to 2.40 Å and 1 Bi at 2.58 Å, where Bi had 6 S at 2.85 Å (of which 3 S are now 3.85 to 4.29 Å away), and lies 1.6 Å off the site.", "At a charge of +2 the defect can capture an electron from the conduction-band bottom, which frees 1.41 eV. The atoms then move, by 11.1 amu^½ Å in mass-weighted distance, and give 1.03 eV to phonons, so the emission peaks at 0.38 eV. Of that relaxation, 0.20 eV is the correction for the cell's size, mostly for the ions' polarisation beyond it. The motion and its forces are only those within the cell. By the forces that set off that motion, the phonons' mean energy is 11 meV, and so the Huang–Rhys factor is 90. That makes the band 0.26 eV wide at half its height in the cold, and 0.55 eV at 300 K. The two states' parabolas cross 0.03 eV up, which is the classical barrier to capture without light. Any error in HSE06's gap passes into these energies. This capture is at the level (+2/+1), 0.73 eV above the valence-band top and 1.41 eV below the conduction-band bottom. That isn't among the levels above, since the state at a charge of +1 misses being stable by 0.10 eV where it comes nearest. In that state, it has 6 S at 2.37 Å, where Bi had 6 S at 2.85 Å. Stiff modes rule the phonons' mean energy, so the Huang–Rhys factor is a lower bound. This isn't the light of a transition within Ni's own d or f shells, which wasn't calculated. By these energies so much of what the capture frees goes to phonons that it would hardly give light, so its peak and width are only for information. In our tests in GaN, this method's emission peaks were 0.15 to 0.9 eV too low.", "The remaining notes are on the crystal's structure and ground state.", "Learned potentials relaxed some other structures of this formula and put them higher, and DFT didn't calculate them, so one may still be lower."]}, "run_times": {"this_property": ["Our DFT code, r²SCAN single point, 2 runs (4 atoms): 4 s (100 k-points) and 6 s (392 k-points) on 4 vCPUs (AMD EPYC).", "Our DFT code, r²SCAN single point with band energies, 4 runs (4 atoms, 100 k-points): from 4 s (bands at 15 k-points) to 7 s (bands at 69 k-points) on 4 vCPUs (AMD EPYC), summing to 22 s.", "Our DFT code, HSE06 single point with band energies (4 atoms, 100 k-points, bands at 5 k-points): 34 s on 16 vCPUs (AMD EPYC).", "Our DFT code, r²SCAN single point with band energies (4 atoms, 196 k-points, bands at 4 k-points): 7 s on 4 vCPUs (AMD EPYC).", "Our DFT code, r²SCAN DFPT Γ-point phonons, permittivity and Born charges with their ground state (4 atoms, 196 k-points, further k-points of its own for the field's response): 22 s on 4 vCPUs (AMD EPYC).", "Our DFT code, r²SCAN DFPT Γ-point phonons with their ground state (4 atoms, 578 k-points): 13 s on 16 vCPUs (AMD EPYC).", "pydefect, finite-size charge corrections, 46 runs: 2 to 4 s each on 4 vCPUs, summing to 1.8 min.", "Its runs, timed or not, include those on the perfect crystal, and any on an element, but not those behind its hull of competing phases."]}}